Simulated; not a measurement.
{"formula": "ZrIr6Ga5", "space_group": "Cmmm", "property": "Mössbauer parameters", "of": {"nucleus": "193Ir"}, "method": {"name": "r²SCAN", "program": "dft", "known_error": "These runs use's own PAW data, which differ from the ground state's."}, "notes": ["Spin–orbit coupling is left out, which can move the gradients at and beside Ir. In our tests it moved some heavy elements' by next to nothing, and Bi's in Bi₂Se₃ by over half."], "structure": {"cell": {"a": 4.15, "b": 12.463, "c": 6.743}, "sites": [["Zr", "2a", 0, 0, 0], ["Ir", "4l", 0, 0.5, 0.2689], ["Ir", "8n", 0, 0.1703, 0.2578], ["Ga", "2d", 0, 0, 0.5], ["Ga", "4i", 0, 0.3325, 0], ["Ga", "4j", 0, 0.3347, 0.5]], "relaxed_in": "r²SCAN", "starting_structure": "a calculated one from the Alexandria database"}, "values": {"sites": {"Ir1": {"isomer_shift_mm_per_s": -0.49, "quadrupole_splitting_mm_per_s": 1.37, "Vzz_1e21_V_per_m2": 8.3, "asymmetry": 0.66, "Vzz_axis": "along c"}, "Ir2": {"isomer_shift_mm_per_s": -0.74, "quadrupole_splitting_mm_per_s": 2.34, "Vzz_1e21_V_per_m2": 15.2, "asymmetry": 0.07, "Vzz_axis": "at 47° to its shortest bond (to Ga)"}}, "mean_isomer_shift_mm_per_s": -0.66}, "ground_state": {"method": "r²SCAN", "program": "dft", "energy_above_hull_meV_per_atom": 50, "magnetic_order": "none"}, "notes_on_the_results": {"notes": ["The parameters are for atoms at rest. Velocities are for the γ ray of 73 keV. The splitting has the sign of eQVzz, for the ground level's tabulated quadrupole moment Q of +751 mb (Stone, IAEA, INDC(NDS)-0833, 2021). A site's number counts its element's sites in the structure's order.", "By Löwdin's projections in the DFT code, Ir1's d orbitals hold 8.11 electrons, and dxy + dx²−y² − (dxz + dyz)/2 − dz² is −0.08, with z along the axis of Vzz; Ir2's d orbitals hold 8.12 electrons, and dxy + dx²−y² − (dxz + dyz)/2 − dz² is −0.09, with z along the axis of Vzz. These counts move charge from anions to cations, so they compare only between sites with like neighbours, and to about 0.03 electron. A positive imbalance makes Vzz more positive, but uneven p orbitals, which aren't counted, often outweigh it.", "The isomer shift is against Ir metal, from the density at the nucleus by a straight line that is fitted to the measured shifts of 7 sites. So few sites make the known error itself unsure, and five of them are complex ions, which we calculated in salts of our own choice."]}, "run_times": {"this_property": ["r²SCAN single point with electric field gradients (12 atoms, 1,050 k-points): 56 s on 4 vCPUs (Intel Xeon).", "r²SCAN single point with electric field gradients on a coarser k-mesh as a check (12 atoms, 480 k-points): 33 s on 4 vCPUs (Intel Xeon).", "r²SCAN single point (12 atoms, 480 k-points): 77 s on 4 vCPUs (Intel Xeon).", "Together these used 11 vCPU-minutes."]}}